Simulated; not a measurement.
{"formula": "Ho5Sb3", "space_group": "P6_3/mcm", "property": "surface energy and work function", "of": {"face": "(1 0 -1 0)", "termination": "Sb, with Ho at 0.42 Å beneath it as cut"}, "method": {"name": "r²SCAN+rVV10 on a slab", "program": "our DFT code", "known_error": "In our r²SCAN tests on four faces of Fe and Ni, work functions were 0.25 to 1.0 eV too low, and Fe's mean surface energy matched measurement; other magnets' are untested."}, "notes": ["The slab was started in the crystal's magnetic order, and no other was tried at the face.", "The surface stress is rough: in our test on one face of a metal, it went from 0.8 to 1.9 N/m with the mesh and the thickness.", "The cut breaks 21.8 Ho–Sb (3.15 to 3.23 Å) and 14.5 Ho–Ho (3.74 Å) bonds per nm², for the two new faces together.", "The slab is bare and stoichiometric. A learned potential (PET-OMat) chose its cut and starting positions, from which r²SCAN+rVV10 relaxed it. A reconstruction may have been missed, and no other thickness was tried.", "The values leave out spin–orbit coupling.", "The remaining notes are on the crystal's structure and ground state.", "Ho is calculated as trivalent, with its 4f electrons held in the core, so their moment and levels are left out. Its PAW file is pslibrary's, regenerated with an added f projector that was set by agreement with VASP.", "The ground state's values with spin–orbit coupling are our DFT code's without it, plus the changes that VASP finds in r²SCAN, since our DFT code can't add it with our PAW files that hold 4f electrons in the core."], "caution": "The crystal's structure or ground state is in some doubt; see the notes after the results.", "structure": {"cell": {"a": 8.867, "c": 6.207}, "sites": [["Ho", "4d", "1/3", "2/3", 0], ["Ho", "6g", 0.2475, 0, 0.25], ["Sb", "6g", 0.6121, 0, 0.25]], "relaxed_in": "r²SCAN+rVV10", "starting_structure": "a calculated one from the Materials Project", "slab": {"atoms": 32, "thickness_A": 15.4, "surface_cell": {"a": 6.21, "b": 8.87, "gamma": 90.0}}}, "values": {"surface_energy_J_per_m2": 1.15, "work_function_eV": 3.93, "tensile_surface_stress_averaged_over_directions_N_per_m": 1.4, "outer_atoms_move_out_from_slab_middle_A": {"Sb": 0.05}}, "ground_state": {"method": "r²SCAN+rVV10", "program": "our DFT code", "energy_above_hull_meV_per_atom": 0, "magnetic_order_without_4f_moments": "ferromagnetic", "kind_of_order_is_decided_in_this_method": false}, "notes_on_the_results": {"notes": ["The remaining notes are on the crystal's structure and ground state.", "Learned potentials relaxed some other structures of this formula and put them higher, and DFT didn't calculate them, so one may still be lower.", "The magnetic order is undecided, since a rougher run with opposed spins, which are slight within the atomic spheres, ended near or below parallel spins and wasn't followed up. DFT often gives a metal weak moments, outside its 4f shells, that the real one lacks, so this one's may not be real. In the real crystal, ordered 4f spins can induce such weak moments, and set their order."]}, "run_times": {"this_property": ["The learned potential PET-OMat, first guess at the structure, which DFT may not use (16 atoms): 8 s on 4 vCPUs (AMD EPYC).", "The learned potential PET-OMat, screening and relaxations of candidate slabs, 3 runs (at most 96 atoms): from 43 s (1 face) to 1.9 min (11 faces) on 16 vCPUs, summing to 3.5 min.", "Our DFT code, r²SCAN+rVV10 relaxation in a fixed cell, 5 runs (spin-polarised, cell with vacuum): from 82 s (32 atoms, 25 k-points, 5 steps) to 15 min (48 atoms, 20 k-points, 5 steps) on 16 vCPUs (AMD EPYC), summing to 29 min.", "Our DFT code, r²SCAN+rVV10 single point, 8 runs (spin-polarised): from 42 s (16 atoms, 539 k-points) to 24 min (48 atoms, 35 k-points, cell with vacuum) on 16 vCPUs (AMD EPYC), summing to 47 min.", "Together these used 21 vCPU-hours.", "These runs were for 5 cuts of its faces together."]}}